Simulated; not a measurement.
{"formula": "RbMo6Se7", "space_group": "R-3", "property": "relaxed structure and formation energy", "method": {"name": "r²SCAN", "program": "dft", "known_error": "On compounds other than oxides and halides in our tests, it missed measured formation enthalpies by 0.06 eV per atom and volumes by 1.6% on average. Its competing phases and elements may have used any of our builds. Put on one zero, their energies agreed within 0.13 meV per atom in nine of ten, but about one magnetic run in fifty ended in another state."}, "notes": ["A learned potential took the relaxation's first steps, and DFT finished it. No distortion of lower symmetry was looked for, except any that an order of spins or orbitals brings, so the crystal may be unstable against one.", "The hull is built from a list of measured and predicted phases of these elements, in the same method. Most of those were relaxed by a learned potential and then loosely by DFT, which in a few left the potential's cell as it was.", "In our tests the cohesive energies of 22 transition metals missed by 0.4 eV per atom on average, and a compound carries its elements' errors in proportion.", "The states at the Fermi level are averaged over about 0.1 eV.", "A label such as Mo1 counts that element's sites, in the structure's order.", "The formation energy is relative to bcc Rb, bcc Mo and trigonal Se.", "Our list of phases has no other structure of this formula, so none was compared."], "values": {"formation_energy_eV_per_atom": -0.738, "energy_above_hull_meV_per_atom": 9, "cohesive_energy_eV_per_atom": 4.47, "band_gap_eV": 0.0, "states_at_fermi_level_per_eV_per_atom": 0.35, "unenhanced_sommerfeld_coefficient_mJ_per_K2_per_mol_of_atoms": 0.81, "density_g_per_cm3": 5.99, "volume_Å3_per_atom": 24.02, "magnetic_order": "none", "dimensions_of_bonding": 3, "is_polar": false, "nearest_neighbours_Å": {"Mo–Se": 2.52, "Rb–Se": 3.56}, "neighbours": {"Rb": "10 Se at 3.56 to 3.90 Å", "Mo1": "4 Se at 2.58 to 2.70 Å and 6 Mo at 2.66 to 2.79 Å", "Mo2": "5 Se at 2.52 to 2.69 Å and 4 Mo (2 at 2.62, 1 at 2.74 and 1 at 2.79 Å)", "Se1": "3 Mo at 2.52 Å and 1 Rb at 3.68 Å", "Se2": "4 Mo at 2.58 to 2.66 Å and 1 Rb at 3.90 Å", "Se3": "4 Mo at 2.60 to 2.70 Å and 2 Rb at 3.56 and 3.77 Å"}, "lowest_mixture_of_other_formulas": [{"formula": "RbMo3Se3", "space_group": "P6_3/m", "share_of_atoms": 0.5, "formation_energy_eV_per_atom": -0.854, "structure_is_from": "the Materials Project"}, {"formula": "MoSe2", "space_group": "R3m", "share_of_atoms": 0.429, "formation_energy_eV_per_atom": -0.749, "structure_is_from": "the Materials Project"}, {"formula": "Mo", "share_of_atoms": 0.071}], "energy_above_that_mixture_meV_per_atom": 9}, "measured": ["Measured at an unlisted temperature: a = 9.538 Å and c = 24.660 Å (Gautier et al., Materials Research Bulletin 34, 93, 1999; COD 1521051). The relaxed volume is 3.9% larger. In the measured cell, the relaxed fractional coordinates put every atom within 0.06 Å of its measured place.", "Measured: volume 23.13 Å³/atom (diffraction)."], "structure": {"cell": {"a": 9.706, "c": 24.736}, "sites": [["Rb", "6c", 0, 0, 0.1318], ["Mo", "18f", 0.0132, 0.1642, 0.5444], ["Mo", "18f", 0.019, 0.1642, 0.3623], ["Se", "6c", 0, 0, 0.2805], ["Se", "18f", 0.0059, 0.3746, 0.2964], ["Se", "18f", 0.011, 0.3712, 0.1194]], "relaxed_in": "r²SCAN", "before_relaxation": {"source": "a measured one from the Crystallography Open Database", "space_group": "R-3", "cell": {"a": 9.538, "c": 24.66}, "sites": [["Rb", "6c", 0, 0, 0.131], ["Mo", "18f", 0.0158, 0.1693, 0.5443], ["Mo", "18f", 0.0214, 0.17, 0.362], ["Se", "6c", 0, 0, 0.2809], ["Se", "18f", 0.0002, 0.3746, 0.2964], ["Se", "18f", 0.0048, 0.3696, 0.1194]]}}, "notes_on_the_results": {"notes": ["Through its 4 Se, Mo1 shares edges with 4 Mo, and corners with 4 Mo (Mo–Se–Mo 61 to 131°). Through its 5 Se, Mo2 shares edges with 5 Mo, and corners with 4 Mo (Mo–Se–Mo 113 to 131°). That count leaves out Rb.", "The relaxed crystal is itself among the listed phases, one from the Materials Project, and the Materials Project or the COD lists a sample in its space group.", "No lower state came from starting with parallel or opposed spins.", "Its Fermi level lies about 0.3 eV below a gap of about 1.0 eV, with 4 holes between them for every 28 atoms."]}, "run_times": {"relaxation_and_ground_state": ["The learned potential PET-MAD, first guess at the structure, which DFT may not use (28 atoms): 16 s on 4 vCPUs (AMD EPYC).", "r²SCAN single point (28 atoms, 16 k-points, spin-polarised): 74 s on 4 vCPUs (Intel Xeon).", "r²SCAN single point, 10 runs: from 7 s (28 atoms, 4×4×4 k-mesh, light settings) to 62 s (28 atoms, 4×4×4 k-mesh, spin-polarised, light settings) on 16 vCPUs (AMD EPYC), summing to 5.3 min.", "r²SCAN relaxation (28 atoms, 4×4×4 k-mesh, 7 steps): 33 s on 16 vCPUs (AMD EPYC).", "r²SCAN single point with band energies (28 atoms, 4×4×4 k-mesh, bands at 80 k-points): 35 s on 16 vCPUs (AMD EPYC).", "Together these used 1.8 vCPU-hours."]}}